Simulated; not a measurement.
{"formula": "AlGeTe3", "space_group": "P-31m", "property": "Seebeck coefficient against doping and temperature", "of": {"carriers": "holes"}, "method": {"name": "Boltzmann equation at a constant relaxation time, on r²SCAN's bands with spin–orbit coupling and without rVV10", "program": "The DFT code and BoltzTraP2 26.3.1", "known_error": "In our only tests with gaps over 1 eV in r²SCAN, on three oxides and TiCoSb, whose gaps reach 2.2 eV, it fell short of all 14 measured coefficients, typically by a third."}, "notes": ["BoltzTraP2 interpolated the bands from 328 k-points that symmetry leaves distinct, and misses further points near the edges by about 3 meV.", "Each mass is that of one parabolic band with as many holes and the same conductivity or Seebeck coefficient. Those are of the holes alone, and count the undoped crystal's own among them.", "While one sign of carrier conducts, the coefficient depends on how the relaxation time changes with energy, and not on its length. The second set of values has scattering in proportion to the density of states, which in doped crystals missed measurements by more, nearly always falling short, and sometimes had the wrong sign.", "Doping only moves the Fermi level in the static crystal's bands, which is crude at 10²¹ per cm³. Phonon drag and polarons are left out, and whether the crystal can be so doped or so heated isn't calculated.", "The remaining notes are on the crystal's structure and ground state.", "The gap in r²SCAN+rVV10 is typically 20 to 30% too narrow, by our tests.", "With spin–orbit coupling a gap in r²SCAN+rVV10 is usually too narrow, so it needn't be nearer the real one than the gap without."], "caution": "Some of these results are doubtful; see the notes after them.", "structure": {"cell": {"a": 6.935, "c": 7.166}, "sites": [["Al", "2c", "1/3", "2/3", 0], ["Ge", "2e", 0, 0, 0.1662], ["Te", "6k", 0.3623, 0, 0.2469]], "relaxed_in": "r²SCAN+rVV10", "starting_structure": "a calculated one, made by putting other elements into a structure from the Materials Project or the Crystallography Open Database and relaxing it with the learned potential PET-OMat"}, "values": {"net_doping_per_cm3": [1e+18, 1e+19, 1e+20, 1e+21], "seebeck_coefficient_microvolt_per_K": {"300 K": [421, 235, 116, 77], "600 K": [607, 412, 244, 128], "900 K": [668, 513, 324, 163]}, "seebeck_coefficient_with_scattering_by_density_of_states_microvolt_per_K": {"300 K": [338, 151, 12, -8], "600 K": [470, 274, 96, 0], "900 K": [542, 364, 174, 36]}, "seebeck_coefficient_by_axis_microvolt_per_K": {"a": {"300 K": [419, 232, 107, 63], "600 K": [589, 395, 225, 113], "900 K": [650, 493, 305, 149]}, "c": {"300 K": [510, 353, 364, 121], "600 K": [788, 590, 392, 175], "900 K": [760, 610, 411, 206]}}, "conductivity_over_relaxation_time_1e18_per_ohm_m_s": {"300 K": [0.09, 0.85, 5.9, 30], "600 K": [0.048, 0.47, 4.1, 27], "900 K": [0.033, 0.32, 3.0, 23]}, "conductivity_over_relaxation_time_by_axis_1e18_per_ohm_m_s": {"a": {"300 K": [0.13, 1.3, 8.5, 35], "600 K": [0.066, 0.65, 5.4, 30], "900 K": [0.041, 0.39, 3.7, 26]}, "c": {"300 K": [0.0051, 0.049, 0.65, 21], "600 K": [0.013, 0.13, 1.4, 19], "900 K": [0.017, 0.16, 1.6, 18]}}, "undoped_seebeck_coefficient_microvolt_per_K": {"600 K": -75, "900 K": -161}, "undoped_seebeck_coefficient_with_scattering_by_density_of_states_microvolt_per_K": {"600 K": 363, "900 K": 102}, "undoped_seebeck_coefficient_by_axis_microvolt_per_K": {"a": {"600 K": -2, "900 K": -162}, "c": {"600 K": -511, "900 K": -155}}, "undoped_conductivity_over_relaxation_time_1e18_per_ohm_m_s": {"600 K": 0.00011, "900 K": 0.01}, "undoped_conductivity_over_relaxation_time_by_axis_1e18_per_ohm_m_s": {"a": {"600 K": 0.00014, "900 K": 0.012}, "c": {"600 K": 4.6e-05, "900 K": 0.0054}}, "undoped_carriers_of_each_sign_per_cm3": {"600 K": 1100000000000000.0, "900 K": 1.3e+17}, "fermi_level_below_the_valence_band_top_eV": {"300 K": [-0.06, 0.01, 0.1, 0.22], "600 K": [-0.21, -0.09, 0.03, 0.19], "900 K": [-0.41, -0.24, -0.05, 0.16]}, "conductivity_mass_in_electron_masses": {"300 K": [0.31, 0.33, 0.48, 0.93], "600 K": [0.58, 0.59, 0.69, 1.1], "900 K": [0.89, 0.89, 0.94, 1.2]}, "seebeck_mass_in_electron_masses": {"300 K": [0.57, 0.6, 0.93, 2.7], "600 K": [1.2, 1.2, 1.5, 2.4], "900 K": [1.8, 1.8, 1.9, 2.3]}, "highest_power_factor_over_relaxation_time_1e10_W_per_m_K2_s": {"300 K": 19, "600 K": 43, "900 K": 62}, "doping_at_that_power_factor_per_cm3": {"300 K": 6e+20, "600 K": 9e+20, "900 K": 1e+21}, "seebeck_coefficient_at_that_power_factor_microvolt_per_K": {"300 K": 94, "600 K": 133, "900 K": 163}, "with_a_coefficient_of_at_least_100_microvolt_per_K": {"highest_power_factor_over_relaxation_time_1e10_W_per_m_K2_s": {"300 K": 19}, "doping_at_that_power_factor_per_cm3": {"300 K": 5e+20}, "seebeck_coefficient_at_that_power_factor_microvolt_per_K": {"300 K": 101}}, "gap_of_these_bands_eV": 1.16}, "ground_state": {"method": "r²SCAN+rVV10", "program": "dft", "energy_above_hull_meV_per_atom": 0, "magnetic_order": "none"}, "notes_on_the_results": {"notes": ["The undoped crystal's own electrons and holes change the coefficient by 10 μV/K or more up to 10¹⁸ per cm³ at 900 K, and the second set's often at heavier doping and lower temperature too. Those values hang on the gap, and on giving electrons and holes the same relaxation time. r²SCAN usually makes a gap too narrow. HSE06 gives these bands a gap of 1.39 eV.", "The bands have a gap of 1.16 eV, against a gap of 1.39 eV without spin–orbit coupling.", "Within 0.3 eV of their top, the valence bands have maxima at A (one valley), at a point near k = (0.23, 0.23, 0.12) (2 valleys, 0.18 eV lower), at a point near k = (0.22, 0.2, 0.05) (6 valleys, 0.27 eV lower) and at a point near k = (0.33, 0.33, 0.08) (2 valleys, 0.28 eV lower). Here k is in the reciprocal axes of the conventional cell. Valleys with a barrier of under 15 meV between them count as one.", "The undoped values hang on the gap, and the coefficient above all on the assumption that electrons and holes have the same relaxation time. At 600 and 900 K the two sets disagree even in its sign, so the bands alone don't settle it. At 600 K they hold only for a perfect crystal, since a real one's defects can outnumber so few carriers. At 600 K the coefficient can be tens of μV/K off, since the sums count no state over 18 kT from the Fermi level. At 300 K the gap is too wide for the sums to give them.", "The values without an axis are for grains of all orientations side by side. It can conduct under 5% as well along c as it does at best, so the coefficient there is of little use, and a few carriers of the other sign can set it.", "The highest power factor is sought among the dopings of 10¹⁷ to 10²¹ per cm³ that give the coefficient the carriers' own sign, and leave the Fermi level within 0.5 eV of the gap. At 900 K it is still rising at one of those limits. At 300 K its coefficient is under 100 μV/K in size, so the carriers' own conduction of heat would leave a poor thermoelectric."]}, "run_times": {"this_property": ["r²SCAN single point, 2 runs (10 atoms): 7 s (4×4×4 k-mesh) and 8 s (150 k-points) on 4 vCPUs (AMD EPYC).", "r²SCAN single point with band energies, 4 runs (10 atoms, 4×4×4 k-mesh): from 7 s (bands at 35 k-points) to 35 s (bands at 60 k-points) on 4 vCPUs, summing to 67 s.", "r²SCAN+SOC single point with band energies, 4 runs (10 atoms, 4×4×4 k-mesh): from 10 s (bands at 3 k-points) to 62 s (bands at 204 k-points) on 16 vCPUs (AMD EPYC), summing to 2.1 min.", "BoltzTraP2, band interpolation and Boltzmann transport (10 atoms, 10 bands, 328 irreducible k-points): 9 s on 4 vCPUs (Intel Xeon).", "BoltzTraP2, band interpolation and search for valleys (10 atoms, 10 bands, 328 irreducible k-points): 10 s on 4 vCPUs (Intel Xeon).", "Together these used 40 vCPU-minutes."]}}